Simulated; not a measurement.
{"material": "rutile TiO₂ with 1 Y for Ti and 1 Ta for Ti in 16 formula units, in the lowest arrangement found, stress-free", "wanted": "its permittivity, soft modes and gap, as a capacitor's dielectric", "series": ["rutile TiO₂ with 1 M for Ti and 1 Ta for Ti in 16 formula units, in the lowest arrangement found, stress-free: M changes", "rutile TiO₂ with 1 Y for Ti in 16 formula units, made neutral, in the lowest arrangement found, stress-free: what makes it neutral changes", "rutile TiO₂ with 1 Y for Ti and 1 M for Ti in 16 formula units, in the lowest arrangement found, stress-free: M changes", "rutile TiO₂ with n times 1 Y for Ti and 1 Ta for Ti, in the lowest arrangement found, stress-free: the share changes"], "method": "Plane-wave PAW DFT in VASP 6.6.1 (a patched build, r10), at 0 K and without spin, in a neutral periodic cell, Ti₁₄YTaO₃₂. It has a cutoff of 600 eV, mostly the GW potentials, a correction for Pulay stress, and 8 k-points, moved a quarter of a step off Γ. The learned potential PET-MAD relaxed all 6 distinct arrangements of the added and missing atoms. It then searched for distortions from 190 shaken starts, and PBEsol relaxed its lowest 6 minima and went on from the lowest. The arrangements had two searches, of which the second and longer favoured symmetric ones, and replaced the first only if PBEsol put it 3 meV per formula unit lower. Each functional relaxed the atoms and the lattice itself, and went on downhill wherever a vibration at Γ was unstable, alone or with a strain, whose stiffness was taken from the learned potential. So only distortions with this cell's period were tried. Force constants are by central differences: along all 141 directions in PBEsol, and along the soft and polar ones (23 in r²SCAN+rVV10 and 33 in the LDA) in the others, with PBEsol's between the rest. Optical permittivities and Born charges are by perturbation theory, which VASP doesn't have for meta-GGAs. So each permittivity that is labelled r²SCAN+rVV10 has that functional's structure and forces, but PBEsol's optical part and Born charges on that structure. For fields of 1 MV/cm, the atoms are relaxed at fixed strain under the field's forces on their zero-field Born charges, with the symmetry that the field leaves. Gaps are on a finer mesh through Γ. A hybrid's is for the r²SCAN+rVV10 structure, as PBEsol's gap there plus the hybrid's change from it on a coarse mesh. The dielectric-dependent hybrid is PBE0 with its share of exact exchange set to 1 over PBEsol's mean optical permittivity there.", "definitions": "Permittivities are relative and at fixed strain, for one domain with classical ions at 0 K, and have no part from moving walls, hopping defects or carriers. a, b and c are the conventional axes of the ideal rutile structure, as this cell deforms them. Where it shears them, values along a, b and c are along the three perpendicular directions that lie nearest to them. A mean is a third of the trace. A numerical range is for every force constant being 0.1 eV/Å² stiffer or softer, and a permittivity is given as over a value where a direction that carries a dipole is too flat to resolve. The permittivity between two fields is the change in electric displacement over the change in field, each applied to the relaxed cell. An axis's soft mode is the lowest transverse vibration that gives at least a tenth of the ions' permittivity along it, or else the one that gives most. Where several give about a tenth, a slight change in the forces can change which that is. A negative frequency is an imaginary one. A polar distortion is one that allows a polarisation which the ions on their ideal sites wouldn't, and may be only a dopant's off-centring. Shifts are from the nearest ideal sites, less the anions' mean shift. Their polarisation has no part from the electrons, and includes that of the atoms that move around a dopant or vacancy, which isn't ferroelectricity. Space groups hold within 0.012 Å, and coordinations are Hoppe's effective ones. A cell's framework is the bonds of the cations on Ti's sites, up to 1.3 times each one's mean length. The cell counts as its phase while it keeps most of the ideal framework's bonds, gains few others, and keeps roughly its shape, so it may be tilted, distorted, or rebuilt around a dopant.", "known_errors": ["Against measurements, where the first method is judged by marks that were set beforehand. In these checks alone, a cell with any polar distortion counts as having a 1/ε of 0, since none of the measured crystals is ferroelectric.", "1/ε of rutile, anatase, SnO₂ and GeO₂ at room temperature, in r²SCAN+rVV10, PBEsol and the LDA: 7 values are off by a mean 27%, 31% and 21%, or with signs −23%, −31% and −19% (mark 20%). That misses.", "1/ε of rutile, titanates and BaZrO₃ under 50 K, in r²SCAN+rVV10, PBEsol and the LDA: 6 values are off by a mean 32%, 49% and 31%, or with signs −27%, −49% and −2.7% (mark 20%). That misses.", "1/ε between undoped oxides or their axes, in r²SCAN+rVV10, PBEsol and the LDA: 20 changes are off by 23%, 24% and 26% of their mean size (mark 50%); the sign is right in 20, 20 and 20 of 20 (mark 80%). That passes. Scored again afterwards, with each polar cell's own permittivity: 20 changes are off by 24%, 26% and 26% of their mean size; the sign is right in 20, 19 and 20 of 20.", "1/ε with doping or alloying, in rutile, perovskites and MgO, where Al in rutile has only a sign, in r²SCAN+rVV10, PBEsol and the LDA: 7 changes are off by 132%, 122% and 136% of their mean size (mark 50%); the sign is right in 8, 5 and 7 of 10 (mark 80%). That misses. Scored again afterwards, with each polar cell's own permittivity: 7 changes are off by 62%, 72% and 63% of their mean size; the sign is right in 8, 6 and 7 of 10.", "SrTiO₃'s permittivity between ±1 MV/cm at room temperature, from a fit that is probably extrapolated, and which of two directions in rutile a field lowers more, in r²SCAN+rVV10, PBEsol and the LDA: 1 value is off by 39%, 54% and 17%, or with signs 39%, 54% and 17% (mark 30%); the sign is right in 1, 1 and 1 of 1 (mark 100%). That misses.", "Undoped oxides' soft modes at room temperature, in r²SCAN+rVV10, PBEsol and the LDA: 11 values are off by a mean 17%, 27% and 15%, or with signs −14%, −27% and −9% (mark 15%). That misses.", "Undoped oxides' lattice constants at room temperature, in r²SCAN+rVV10, PBEsol and the LDA: 12 values are off by a mean 0.2%, 0.3% and 1.2%, or with signs −0.2%, −0.3% and −1.2% (mark 0.5%). That passes.", "Undoped oxides' optical permittivity, which for the first method is PBEsol's on its structure, in r²SCAN+rVV10, PBEsol and the LDA: 7 values are off by a mean 15%, 16% and 15%, or with signs 15%, 16% and 15% (mark 10%). That misses.", "Undoped oxides' gaps, mostly optical ones, in HSE06, the dielectric-dependent hybrid, r²SCAN+rVV10, PBEsol and the LDA: 18 values are off by a mean 8%, 6%, 29%, 42% and 40%, or with signs −2.6%, 3.0%, −29%, −42% and −40% (mark 10%); 11 changes are off by 38%, 20%, 38%, 48% and 43% of their mean size (mark 50%); the sign is right in 10, 11, 10, 9 and 10 of 11 (mark 80%). That passes.", "Undoped rutile TiO₂ is much too soft here. Its permittivity in r²SCAN+rVV10 is about 270 along a and 440 along c, against a measured 90 and 167 at room temperature, and 115 and 251 at 4 K (Samara and Peercy). So it probably turns polar too readily with strain or dopants. In PBEsol even the stress-free crystal distorts, by its vibration at (½, ½, ¼), which the real one doesn't.", "A ferroelectric cell's permittivity is that of one frozen domain. So a dopant or strain that makes it more polar can lower it here, and yet raise it at room temperature, by bringing the Curie point nearer. No such permittivity has a check against measurements.", "A finer k-mesh moved a soft mode's force constant by up to 0.1 eV/Å² in rutile, anatase and SrTiO₃, which is about 3% of a permittivity of 100, and 30% of one of 1,000. Equivalent axes can differ by as much. Four cases were repeated whole on finer meshes, which moved their gaps by under 1%.", "In the first 63 repeats in Quantum ESPRESSO, with other potentials, PBEsol's 1/ε differed by a median 3%. Soft crystals differed more: KTaO₃'s permittivity was about 330 here and 2,500 there, and BaO's 109 and 75.", "A doped cell is one arrangement, and not an average over them. So the arrangement, and the cell's shape, can decide the sign of a change, and of a trend with the share.", "The learned potential slightly favours polar forms. Of the first 135 cells that were searched again from another seed, two ended lower, by 1 and 4 meV per formula unit. "], "doubts": ["Some of these results are doubtful; see the notes after them."], "principal_static_permittivities": {"PBEsol": [189, 232, 349]}, "its_share_of_the_ions'_permittivity": {"PBEsol": [0.19, 0.19, 0.25]}, "the_cell's_lowest_and_highest_optical_vibration_per_cm": {"PBEsol": [39, 820]}, "gap_eV": {"PBEsol": 1.92, "HSE06": 3.37, "dielectric-dependent hybrid": 3.06}, "dielectric-dependent_hybrid's_share_of_exact_exchange": 0.136, "space_group": {"r²SCAN+rVV10": "Cm, whose arrangement is itself polar", "PBEsol": "Cm, whose arrangement is itself polar", "LDA": "Cm, whose arrangement is itself polar"}, "a_b_c_A": {"PBEsol": [4.632, 4.632, 2.988]}, "angles_deg": {"PBEsol": [90.0, 90.0, 90.5]}, "volume_per_formula_unit_A3": {"PBEsol": 32.05}, "polarisation_of_the_ions'_shifts_by_formal_charges_uC_per_cm2": {"PBEsol": 13.8}, "changes": {"from": "rutile TiO₂, stress-free", "the gap, in eV": {"PBEsol": 0.05, "HSE06": -0.03, "dielectric-dependent hybrid": 0.06, "methods_agree_on_the_sign": "no"}}, "notes_on_the_results": {"doubts": ["In r²SCAN+rVV10 and the LDA a vibration that carries a dipole is so soft that the static permittivity along b (the most polarisable axis in PBEsol) is uncertain by more than 20%.", "The functionals differ more than twofold on the polarisation of its ions' shifts, so their static permittivities are for different states.", "In r²SCAN+rVV10 and the LDA the cell is polar, so its permittivity may be a frozen ferroelectric's, and far from that at room temperature."]}, "run_times": ["a search with the learned potential PET-MAD, 3 runs (48 atoms): 107 to 331 s each on 16 vCPUs (AMD EPYC, Intel Xeon).", "a search with the learned potential PET-MAD, 3 runs (48 atoms): 196 to 578 s each on 32 vCPUs (AMD EPYC).", "PBEsol relaxation in VASP, 25 runs (48 atoms): 175 to 1,444 s each on 32 vCPUs (AMD EPYC, Intel Xeon).", "PBEsol forces on displaced atoms in VASP, 25 runs (48 atoms): 1,100 to 3,213 s each on 32 vCPUs (AMD EPYC, Intel Xeon).", "r²SCAN+rVV10 relaxation in VASP, 4 runs (48 atoms): 515 to 1,719 s each on 32 vCPUs (AMD EPYC, Intel Xeon).", "a relaxation in VASP, with no result as it passed its time limit: 7,204 s on 32 vCPUs (Intel Xeon).", "PBEsol permittivity and Born charges by perturbation theory in VASP, 3 runs (48 atoms): 2,032 to 4,403 s each on 32 vCPUs (AMD EPYC, Intel Xeon).", "r²SCAN+rVV10 forces on displaced atoms in VASP, 16 runs (48 atoms): 932 to 2,445 s each on 32 vCPUs (AMD EPYC, Intel Xeon).", "r²SCAN+rVV10 relaxation under constant forces in VASP, 8 runs (48 atoms): 1,635 to 2,986 s each on 32 vCPUs (AMD EPYC, Intel Xeon).", "r²SCAN+rVV10 levels on a fine mesh in VASP (48 atoms): 1,934 s on 32 vCPUs (AMD EPYC).", "PBEsol relaxation under constant forces in VASP, 4 runs (48 atoms): 1,032 to 1,338 s each on 32 vCPUs (AMD EPYC).", "PBEsol levels on a fine mesh in VASP, 4 runs (48 atoms): 839 to 1,033 s each on 32 vCPUs (AMD EPYC).", "LDA relaxation in VASP, 4 runs (48 atoms): 179 to 1,207 s each on 32 vCPUs (AMD EPYC, Intel Xeon).", "LDA forces on displaced atoms in VASP, 10 runs (48 atoms): 557 to 2,301 s each on 32 vCPUs (AMD EPYC, Intel Xeon).", "LDA permittivity and Born charges by perturbation theory in VASP (48 atoms): 2,727 s on 32 vCPUs (AMD EPYC).", "LDA relaxation under constant forces in VASP, 4 runs (48 atoms): 943 to 1,258 s each on 32 vCPUs (AMD EPYC).", "LDA levels on a fine mesh in VASP (48 atoms): 838 s on 32 vCPUs (AMD EPYC).", "HSE06 single point in VASP, 3 runs (48 atoms): 3,262 to 5,874 s each on 32 vCPUs (AMD EPYC, Intel Xeon).", "dielectric-dependent hybrid single point in VASP (48 atoms): 3,391 s on 32 vCPUs (AMD EPYC)."]}